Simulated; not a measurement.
{"formula": "Hf4Ni3P8", "space_group": "P-4m2", "property": "relaxed structure and formation energy", "method": {"name": "r²SCAN", "program": "dft", "known_error": "On compounds other than oxides and halides in our tests, it missed measured formation enthalpies by 0.06 eV per atom and volumes by 1.6% on average. Its competing phases and elements may have used any of our builds. Put on one zero, their energies agreed within 0.13 meV per atom in nine of ten, but about one magnetic run in fifty ended in another state."}, "notes": ["A learned potential took the relaxation's first steps, and DFT finished it. No distortion of lower symmetry was looked for, except any that an order of spins or orbitals brings, so the crystal may be unstable against one.", "The values with spin–orbit coupling rest on a further run, with no atom moved. All the others leave it out.", "The hull is built from a list of measured and predicted phases of these elements, in the same method. Most of those were relaxed by a learned potential and then loosely by DFT, which in a few left the potential's cell as it was.", "In our tests the cohesive energies of 22 transition metals missed by 0.4 eV per atom on average, and a compound carries its elements' errors in proportion.", "The states at the Fermi level are averaged over about 0.1 eV.", "A label such as Hf1 counts that element's sites, in the structure's order.", "The formation energy is relative to hcp Hf, ferromagnetic fcc Ni and black P (measured enthalpies usually start from red P or else from white P, which lies higher).", "Our list of phases has no other structure of this formula, so none was compared."], "structure": {"cell": {"a": 3.572, "c": 17.369}, "sites": [["Hf", "2g", 0, 0.5, 0.1373], ["Hf", "2g", 0, 0.5, 0.6278], ["Ni", "1a", 0, 0, 0], ["Ni", "1b", 0.5, 0.5, 0], ["Ni", "1c", 0.5, 0.5, 0.5], ["P", "2e", 0, 0, 0.2545], ["P", "2f", 0.5, 0.5, 0.2544], ["P", "2g", 0, 0.5, 0.4282], ["P", "2g", 0, 0.5, 0.9198]], "relaxed_in": "r²SCAN", "before_relaxation": {"source": "a calculated one, made by putting other elements into a structure from the Materials Project or the Crystallography Open Database and relaxing it with the learned potential PET-OMat", "space_group": "P-4m2", "cell": {"a": 3.569, "c": 17.565}, "sites": [["Hf", "2g", 0, 0.5, 0.1377], ["Hf", "2g", 0, 0.5, 0.6282], ["Ni", "1a", 0, 0, 0], ["Ni", "1b", 0.5, 0.5, 0], ["Ni", "1c", 0.5, 0.5, 0.5], ["P", "2e", 0, 0, 0.2544], ["P", "2f", 0.5, 0.5, 0.2544], ["P", "2g", 0, 0.5, 0.4267], ["P", "2g", 0, 0.5, 0.918]]}}, "values": {"formation_energy_eV_per_atom": -0.963, "energy_above_hull_meV_per_atom": 34, "cohesive_energy_eV_per_atom": 5.4, "band_gap_eV": 0.0, "states_at_fermi_level_per_eV_per_atom": 0.28, "unenhanced_sommerfeld_coefficient_mJ_per_K2_per_mol_of_atoms": 0.66, "density_g_per_cm3": 8.53, "volume_Å3_per_atom": 14.77, "magnetic_order": "none", "formation_energy_with_spin_orbit_eV_per_atom": -0.959, "band_gap_with_spin_orbit_eV": 0.0, "states_at_fermi_level_with_spin_orbit_per_eV_per_atom": 0.28, "dimensions_of_bonding": 3, "is_polar": false, "nearest_neighbours_Å": {"Ni–P": 2.18, "P–P": 2.53, "Hf–P": 2.71}, "neighbours": {"Hf1": "8 P at 2.71 Å and 4 Ni at 2.98 Å", "Hf2": "8 P at 2.71 Å and 2 Ni at 2.85 Å [1 more P at 3.47 Å]", "Ni1 and Ni2": "4 P at 2.27 Å, 4 Ni at 2.53 Å and 4 Hf at 2.98 Å [NiP₄ tetrahedron, angles 104 to 112°]", "Ni3": "4 P at 2.18 Å and 4 Hf at 2.85 Å [NiP₄ tetrahedron]", "P1 and P2": "4 P at 2.53 Å and 4 Hf at 2.71 Å", "P3": "2 Ni at 2.18 Å (110° apart) and 4 Hf at 2.71 Å", "P4": "4 Ni at 2.27 Å and 4 Hf at 2.71 Å"}, "shortest_distances_of_other_pairs_Å": {"Hf–Hf": 3.57}, "lowest_mixture_of_other_formulas": [{"formula": "HfP", "space_group": "P6_3/mmc", "share_of_atoms": 0.427, "formation_energy_eV_per_atom": -1.437, "structure_is_from": "the Materials Project"}, {"formula": "NiP2", "space_group": "Pnnm", "share_of_atoms": 0.36, "formation_energy_eV_per_atom": -0.436, "structure_is_by_analogy": true}, {"formula": "Hf2Ni3P3", "space_group": "Pnma", "share_of_atoms": 0.213, "formation_energy_eV_per_atom": -1.064, "structure_is_from": "the Materials Project"}], "energy_above_that_mixture_meV_per_atom": 34}, "notes_on_the_results": {"notes": ["Through its 8 P, Hf1 shares faces with 4 Hf, edges with 4 Hf and 4 Ni, and corners with 4 Hf and 8 Ni. Through its 8 P, Hf2 shares faces with 4 Hf, edges with 4 Hf and 2 Ni, and corners with 4 Hf and 4 Ni. Through their 4 P, Ni1 and Ni2 each share edges with 4 Hf and 4 Ni, and corners with 8 Hf and 4 Ni (Ni–P–Ni 104°). Through its 4 P, Ni3 shares edges with 4 Hf, and corners with 8 Hf and 4 Ni (Ni–P–Ni 110°).", "The NiP₂ in the mixture lies 20 meV per atom below a measured form, which is in space group C2/c (COD 1526196).", "No lower state came from starting with parallel or opposed spins.", "Its electrons could fill whole bands, but these overlap the next by at least 1.37 eV."]}, "run_times": {"relaxation_and_ground_state": ["The learned potential PET-OMat, first guess at the structure, which DFT may not use (15 atoms): 7 s on 4 vCPUs (Intel Xeon).", "r²SCAN single point, 12 runs: from 11 s (15 atoms, 196 k-points, light settings) to 5.0 min (30 atoms, 98 k-points, spin-polarised, light settings) on 4 vCPUs, summing to 14 min.", "r²SCAN relaxation (15 atoms, 256 k-points, 5 steps): 82 s on 4 vCPUs (Intel Xeon Platinum 8488C).", "r²SCAN single point with band energies (15 atoms, 256 k-points, bands at 123 k-points): 95 s on 4 vCPUs (Intel Xeon Platinum 8488C).", "r²SCAN single point with density of states (15 atoms, 98 k-points, 784-point k-mesh for the density of states): 42 s on 4 vCPUs (Intel Xeon 6975P-C).", "r²SCAN+SOC single point with density of states (15 atoms, 98 k-points, 784-point k-mesh for the density of states): 2.8 min on 4 vCPUs (Intel Xeon 6975P-C).", "Together these used 82 vCPU-minutes."]}}